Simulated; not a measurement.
{"fragment": "F", "formula": "F", "face": "NbSi₂(10-12)", "about": "Part of a network of reactions for the thermal atomic layer deposition of NbSi2 on itself. The slab was cut from the crystal at rev-vdW-DF2's lattice (a = 4.810, c = 6.607 Å), and is 7.6 Å thick, with its lowest 52% of atoms held and Si outermost. In rev-vdW-DF2 it had the lowest surface energy, by only 1 to 3%, of 24 endings of 6 low-index faces that aren't polar, each in its smallest cell, at chemical potentials midway between those of the film's equilibria with its two neighbouring solids. In rev-vdW-DF2's tests of this slab with Cl, CO and an adatom, a finer k-mesh than the energies' moved an energy of adsorption by up to 0.006 eV (0.5%), a wider cell (where the site was the same) by 0.01 eV (1.0%), and more held layers by 0.03 eV (2.5%), where the percentages are of those energies' mean size.", "method": "Plane-wave PAW DFT. rev-vdW-DF2 made the structures and vibrations, from starts that learned potentials proposed, and r²SCAN+rVV10, optB88-vdW and RPBE are single points on those structures. optB88-vdW is close kin to rev-vdW-DF2, so their agreement shows little, and RPBE has no dispersion, so it binds large fragments too weakly. A star marks what is adsorbed. Each fragment is alone in its cell on a clean face, where a film that grows is crowded and rough. Energies are electronic, with no zero-point energy unless they say so. The slab is Nb27Si60, with its lowest 45 atoms held, in a cell of 1.53 nm² by 22.5 Å, with a dipole correction. Its k-mesh is 2×2 shifted for structures and 3×3 shifted for energies, which are extrapolated from a Gaussian smearing of 0.2 eV. Each energy had a search for lower electronic states. rev-vdW-DF2's also tested for a magnet, and the other methods have spin only where it found one. Free molecules and solids were relaxed in rev-vdW-DF2 too, in cells and meshes of their own, and each method has one cutoff for them and the slab. Atoms count as bonded within 1.22 times the sum of their covalent radii plus 0.1 Å, and hollows of different stacking aren't told apart. Wavenumbers are with the slab held still, so by the reduced mass the stretch of a bond to one of its atoms is too low, by up to about half where that atom is much the lighter.", "search": "The learned potential PET-MAD relaxed 32 starts, which were made by docking it at random sites. Another learned potential relaxed 48 more starts. DFT relaxed 4 of the proposed structures.", "known_errors": ["Against 9 binding energies of H, O and small molecules on Ru, Rh and Ir, derived from measurements, the mean absolute error was 0.33 eV (29% of the mean size) in rev-vdW-DF2, 0.49 (43%) in r²SCAN+rVV10, 0.33 (29%) in optB88-vdW and 0.29 (25%) in RPBE. In rev-vdW-DF2, all of them were too strong. RPBE's error is mostly that of NH₃ and two alkanes, which it binds too weakly or not at all. In rev-vdW-DF2, 7 differences between them of over 0.2 eV (0.61 on average) were 25% off, and 100% had the right sign. So rev-vdW-DF2 missed our pass mark (0.2 eV and 25%, with differences under 50% off and 85% right in sign). Trends between faces are barely tested. No measured case had a halogen, a precursor or a large ligand, or was on Mo or a compound.", "A random 75 early fragments were searched again, about three times as hard and from another seed. In rev-vdW-DF2 that found a state over 0.1 eV lower (3% of a mean formation energy) in 6 of them, by at most 0.8 eV. The larger ones among them had had about 50 to 65 starts on PET-MAD, where later ones have 112."], "adsorption_energy_eV": {"reaction": "F(g) → F*", "unpaired_electrons_in_the_gas": 1, "rev-vdW-DF2": -5.16, "r²SCAN+rVV10": -5.08, "optB88-vdW": -5.13, "RPBE": -4.64, "range": "0.52 eV, 10% of their mean size (0.08 eV without RPBE)", "signs": "agree"}, "formation_energy_eV": {"reaction": "HF(g) → F* + 0.5 H2(g)", "rev-vdW-DF2": -1.26, "r²SCAN+rVV10": -1.41, "optB88-vdW": -1.34, "RPBE": -0.95, "range": "0.46 eV, 37% of their mean size (0.15 eV without RPBE)", "signs": "agree"}, "desorption": {"about": "Whole, by detailed balance with an ideal gas, assuming that every collision sticks with no barrier, on 15 sites a nm². It may react sooner. The adsorbate's atoms vibrate harmonically on a rigid slab, with imaginary modes and those under 50 cm⁻¹ raised to that, which understates the entropy of what is loosely bound.", "°C": [200, 300, 400], "rev-vdW-DF2_zero_point_change_on_adsorbing_eV": 0.05, "free_energy_of_adsorption_at_10_Pa_eV": {"rev-vdW-DF2": [-4.12, -3.91, -3.7], "r²SCAN+rVV10": [-4.04, -3.83, -3.62], "optB88-vdW": [-4.1, -3.88, -3.67], "RPBE": [-3.6, -3.39, -3.18]}, "log10_rate_constant_per_s": {"rev-vdW-DF2": [-39.6, -30.1, -23.5], "r²SCAN+rVV10": [-38.8, -29.5, -22.9], "optB88-vdW": [-39.4, -29.9, -23.3], "RPBE": [-34.1, -25.6, -19.6], "range": [5.5, 4.5, 3.9], "range_without_RPBE": [0.8, 0.6, 0.6]}}, "in_rev-vdW-DF2": {"bonded": "F to 1 Nb and 1 Si", "bonds_to_the_slab_Å": {"F1–Si(s)": [1.71], "F1–Nb(s)": [2.36]}, "bader_charge_e": -0.86, "work_function_eV": {"clean": 4.98, "with_it": 4.95}, "d_band_centre_of_the_bonded_atoms_when_clean_eV": 0.64, "largest_move_of_a_slab_atom_Å": 0.19, "wavenumbers_cm-1": "163 204 485", "poses_and_their_eV_above_it_on_the_structures_mesh": [["F to 1 Nb and 1 Si", 0.0], ["F to 1 Si", 0.06], ["F to 1 Si", 0.11], ["F to 2 Nb", 0.27]], "structure_Å": "F1 0.00 0.00 1.09; Nb(s) 1.43 0.49 -0.72; Si(s) -0.98 -0.78 -0.08"}, "run_times": ["a search for a fragment's poses with the learned potential PET-MAD (88 atoms): 56 s on 16 vCPUs (AMD EPYC).", "relaxations with a learned potential, and not DFT (88 atoms): 5 s on one shared H100.", "rev-vdW-DF2 relaxation of a slab, 5 runs (87 to 88 atoms): 33 to 76 s each on 16 vCPUs (AMD EPYC).", "rev-vdW-DF2 single point on a slab, with a search for lower electronic states, 4 runs (87 to 88 atoms): 16 to 177 s each on 16 vCPUs (AMD EPYC).", "r²SCAN+rVV10 single point on a slab, with a search for lower electronic states, 2 runs (87 to 88 atoms): 95 to 126 s each on 16 vCPUs (AMD EPYC).", "optB88-vdW single point on a slab, with a search for lower electronic states, 2 runs (87 to 88 atoms): 32 to 36 s each on 16 vCPUs (AMD EPYC).", "RPBE single point on a slab, with a search for lower electronic states, 2 runs (87 to 88 atoms): 31 to 38 s each on 16 vCPUs (AMD EPYC).", "rev-vdW-DF2 force constants of an adsorbate by finite differences in the DFT code (88 atoms): 58 s on 16 vCPUs (AMD EPYC)."]}